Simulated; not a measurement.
{"formula": "Ca2SnGeSe4", "space_group": "P2/m", "property": "orbital make-up of the electronic states", "method": {"name": "r²SCAN+rVV10, with Löwdin's projections of the states", "program": "our DFT code", "known_error": "In our tests on 61 crystals, our DFT code and VASP agreed within 0.05 eV on a centre and 1 point on a share nine times in ten, but another choice of orbitals often changes a share by 10 to 60% of itself, and typically moves a centre by 0.1 eV, or by 0.3 for an early metal's d and 0.7 for a metal's p."}, "notes": ["Our DFT code projects the states on free atoms' orbitals, made orthogonal by Löwdin's method, and our own script averages over energy, so counts and shares are approximate.", "A shell's centre is the mean energy of the middle 80% of its filled states, over all its element's atoms, and its marks are the means around their 10% and 90% points. Its count includes its share of the bonds, so a formally empty shell has one too.", "Energies are from the valence-band top, and states are counted down to −17 eV. A shell may have gaps between its marks, so its centre is a mean and needn't be a level. Weight in a distant band can pull a mark far out, and the centre too.", "The shares of the highest filled and the lowest empty state are means over any states that are degenerate with them. Those within 0.3 eV can differ, since a flatter band nearby can outweigh that state.", "The rest of the states lies in shells that aren't named, such as most elements' outer s, or in no orbital, as between the atoms. Most metals' empty p shells aren't projected on, so their neighbours' counts and shares take in part of that weight.", "The empty d shell of Ca is projected on for the shares, and not for the counts.", "The d shell of Ca is wide enough to take in part of the neighbours' states, so its weight in the filled states can be too high.", "These states are calculated without spin–orbit coupling, which would split Se 4p and Sn 5p.", "The remaining notes are on the crystal's structure and ground state.", "The gap in r²SCAN+rVV10 is typically 20 to 30% too narrow, by our tests."], "structure": {"cell": {"a": 7.2, "b": 4.152, "c": 7.248, "beta": 109.29}, "sites": [["Ca", "1a", 0, 0, 0], ["Ca", "1e", 0.5, 0.5, 0], ["Sn", "1f", 0, 0.5, 0.5], ["Ge", "1g", 0.5, 0, 0.5], ["Se", "2m", 0.2585, 0, 0.7521], ["Se", "2n", 0.2592, 0.5, 0.2543]], "relaxed_in": "r²SCAN+rVV10", "starting_structure": "a calculated one from the Alexandria database"}, "values": {"filled_shells": {"Sn 5s": {"electrons_per_atom": 1.9, "centre_eV": -5.49, "lower_mark_eV": -8.6, "upper_mark_eV": -0.6}, "Sn 5p": {"electrons_per_atom": 1.7, "centre_eV": null, "lower_mark_eV": null, "upper_mark_eV": -2.6}, "Ge 4s": {"electrons_per_atom": 2.0, "centre_eV": -7.2, "lower_mark_eV": -9.8, "upper_mark_eV": -1.3}, "Ge 4p": {"electrons_per_atom": 1.7, "centre_eV": null, "lower_mark_eV": null, "upper_mark_eV": -2.6}, "Se 4p": {"electrons_per_atom": 4.9, "centre_eV": -2.82, "lower_mark_eV": -5.1, "upper_mark_eV": -1.3}}, "shares_within_0.3_eV_of_the_valence_band_top_percent": {"Se 4p": 61, "Sn 5s": 24, "Ca 3d": 5, "Ge 4s": 3, "Ge 4p": 1, "Sn 5p": 1, "the rest": 5}, "shares_within_0.3_eV_of_the_conduction_band_bottom_percent": {"Ge 4p": 45, "Sn 5p": 17, "Se 4p": 7, "Ca 3d": 4, "the rest": 27}, "shares_of_the_highest_filled_state_percent": {"Se 4p": 67, "Sn 5s": 24, "Ge 4s": 4, "the rest": 5}, "shares_of_the_lowest_empty_state_percent": {"Ge 4p": 45, "Sn 5p": 18, "Ca 3d": 3, "Se 4p": 1, "the rest": 33}}, "ground_state": {"method": "r²SCAN+rVV10", "program": "our DFT code", "energy_above_hull_meV_per_atom": 103, "magnetic_order": "none"}, "notes_on_the_results": {"notes": ["Part of Sn 5p lies far down, among the s bands, which pull its lower mark down to −13.1 eV, and can pull its centre too, which comes out at −4.77 eV, so neither is given as a value.", "Part of Ge 4p lies far down, among the s bands, which pull its lower mark down to −11.8 eV, and can pull its centre too, which comes out at −4.46 eV, so neither is given as a value."]}, "run_times": {"this_property": ["Our DFT code, r²SCAN+rVV10 single point with density of states, 2 runs (8 atoms, 96 k-points, 896-point k-mesh for the density of states): 20 to 25 s each on 16 vCPUs (AMD EPYC).", "Of these, the runs added for the analysis of the shells (methods run: r²SCAN+rVV10) used 5.3 vCPU-minutes.", "Of these, the runs added for the analysis of the band edges (methods run: r²SCAN+rVV10) used 6.7 vCPU-minutes.", "A calculation may also rest on runs that weren't added for it."]}}